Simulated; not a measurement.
{"formula": "CsAlBr4", "space_group": "Pnma", "property": "electronic permittivity and Born charges", "method": {"name": "HSE06 perturbation theory, with the ions held, on the structure from r²SCAN+rVV10", "program": "dft", "known_error": "In our tests of HSE06 on 19 crystals without moments, the electronic permittivity was typically 2% from the measured one, and at worst 35% too low."}, "notes": ["The indices and the reflectance, at normal incidence, hold well below the gap and above the vibrations, and the polarisability is by Clausius and Mossotti's relation. A single permittivity is a mean over directions, and the single index and the reflectance follow from the mean electronic permittivity. The principal indices are listed lowest first, and the birefringence is their spread.", "Tensors have x along a and y in the plane of a and b, and a Born tensor is that of the atom at its site's listed position, with a row for each direction of the field. An element's sites are numbered in the structure's order.", "The structure's stability wasn't tested in HSE06.", "The remaining notes are on the crystal's structure and ground state.", "The gap of a halide in r²SCAN+rVV10 is typically 25 to 35% too narrow, by our tests."], "caution": "The crystal's structure or ground state is in some doubt; see the notes after the results.", "values": {"electronic_permittivity": 2.74, "refractive_index": 1.66, "principal_refractive_indices": [1.652, 1.657, 1.658], "birefringence": 0.006, "reflectance_below_the_gap": 0.061, "electronic_polarisability_Å3_per_formula_unit": 19.2, "electronic_permittivity_tensor": [[2.75, 0, 0], [0, 2.75, 0], [0, 0, 2.73]], "born_charges_e": [{"site": "Cs", "mean": 1.36, "tensor": [[1.43, 0, -0.04], [0, 1.32, 0], [-0.03, 0, 1.33]]}, {"site": "Al", "mean": 2.36, "tensor": [[2.36, 0, 0.11], [0, 2.38, 0], [-0.04, 0, 2.35]]}, {"site": "Br1", "mean": -0.91, "tensor": [[-1.11, 0, 0.37], [0, -0.65, 0], [0.46, 0, -0.98]]}, {"site": "Br2", "mean": -0.92, "tensor": [[-1.32, 0, 0.51], [0, -0.57, 0], [0.48, 0, -0.86]]}, {"site": "Br3", "mean": -0.95, "tensor": [[-0.68, 0, -0.02], [0, -1.24, 0.43], [0.02, 0.4, -0.92]]}]}, "structure": {"cell": {"a": 12.082, "b": 7.404, "c": 9.791}, "sites": [["Cs", "4c", 0.1811, 0.25, 0.1731], ["Al", "4c", 0.0727, 0.25, 0.6926], ["Br", "4c", 0.2277, 0.25, 0.5555], ["Br", "4c", 0.4101, 0.25, 0.9291], ["Br", "8d", 0.0818, 0.0002, 0.8335]], "relaxed_in": "r²SCAN+rVV10", "starting_structure": "a measured one from the Crystallography Open Database"}, "ground_state": {"method": "r²SCAN+rVV10", "program": "dft", "energy_above_hull_meV_per_atom": 5, "magnetic_order": "none"}, "notes_on_the_results": {"notes": ["The remaining notes are on the crystal's structure and ground state.", "The crystal lies 5 meV per atom above another structure of this formula, one built by analogy with a form of CsTlBr₄, in space group P2_12_12_1."]}, "run_times": {"this_property": ["HSE06 single point (24 atoms, 4 k-points): 14 s on 16 vCPUs (AMD EPYC).", "HSE06 DFPT permittivity and Born charges with their ground state (24 atoms, 4 k-points, further k-points of its own for the field's response): 64 s on 32 vCPUs (AMD EPYC).", "Together these used 38 vCPU-minutes."]}}